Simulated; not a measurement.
{"material": "amorphous Ba₀.₆Si₀.₄O₁.₄ on GaAs", "family": "amorphous insulators on silicon, germanium and other cubic channels", "design": {"channel": "GaAs", "host": "Ba", "guest": "Si", "share": 0.4, "nitrogen": 0}, "what": "one periodic stack of amorphous Ba₀.₆Si₀.₄O₁.₄ and GaAs(001), with two interfaces", "formula": "Ba32Ga48As40O86Si21", "method": "A stack is periodic, with two abrupt interfaces on GaAs(001), and has no native oxide, interlayer, hydrogen or fixed charge. Both of the channel's faces end in Ga. The insulator has just enough extra anions to take the electrons of the faces' cut bonds. The insulator was melted and quenched between the faces by the learned potential PET-MAD, with every mass set to 25 u, under restraints that keep the channel whole, its back bonds free of anions, the anions apart and the film unpolarised. Then r²SCAN relaxed it for up to about eight steps at one k-point, with the channel's inner planes held, and lined up the two sides by the potentials at their atoms. The insulator's edges are medians over 6 cells of the glass alone, which PET-MAD quenched and r²SCAN relaxed. They are from PBE0 with 1/ε∞ of exact exchange, in one snapshot of PET-MAD's zero-point and 300 K vibrations. The channel's edges are HSE06's at r²SCAN's lattice, with the valence edge raised as spin–orbit coupling raises r²SCAN's. The code is our DFT code, but for the channel's lattice and spin–orbit shift and the glass's ε∞, which are VASP's.", "check_against_measurements": {"summary": "This method failed its check, against internal photoemission from one group on 12 channels and photoemission from seven groups on silicon. Between channels, a change in the insulator's conduction edge over the channel's valence edge was 0.68 eV off (root mean square), where 0.5 was allowed and predicting no change gives 0.70. A change of insulator was 0.69 eV off for electrons, against 0.64, and 0.87 for holes, against 0.92. Without silica, both were about twice as far off as predicting no change. Against internal photoemission, the conduction edges of insulators other than silica lay 0.5 eV too low on silicon, on average, and 0.5 eV too high on germanium. Barriers for holes were 0.7 eV too high on average, and Al₂O₃'s and HfO₂'s on silicon 0.9 to 2.3 eV too high. Nine of the alloy channels weren't compared, SiGe among them. The channel's gap, which the barrier for electrons subtracts, is unchecked, as are the density, the permittivity and the bonds.", "properties": {}}, "caveats": ["The potential feels no long-range field, and it sets where the ions near the interface end up, and so the interface's dipole. Melting eight pairs again in r²SCAN moved their mean barriers by up to 0.7 eV, and the standard errors leave that out.", "A stack has a gap if r²SCAN gives it over 0.3 eV at its one k-point. The others are averaged in, and the mean is unsound if they are the majority.", "By our own rule, a cell is partly crystallised if its cations' strongest Bragg peak is over half a perfect crystal's. Glassy ones have 0.15 to 0.4 of it, and some lie between.", "The hybrid's gaps of these glasses can miss those of real films by about 2 eV either way. Silica's is 9.9 eV against a measured 8.9 (Afanas'ev and Stesmans, 2000)."], "this_stack": {"electron_barrier_ev": 2.614, "hole_barrier_ev": 2.431, "r2scan_gap_at_one_k_point_ev": 1.639}, "mean_of_all_stacks": {"electron_barrier_ev": 2.53, "hole_barrier_ev": 2.516, "percent_with_a_gap": 90.0}, "partly_crystallised": false, "strongest_bragg_peak_of_the_cations": 0.195, "mean_atom_of_the_channel_faces": {"bonds_to_insulator_anions": 1.875, "bonds_to_insulator_cations": 0.062, "bonds_along_the_face": 0.0, "share_with_under_four_bonds": 0.188}, "largest_force_left_ev_angstrom": 0.211, "quench_ps": 13.8, "structure_from_learned_potential": {"lattice_angstrom": [[11.336, 0.0, 0.0], [0.0, 11.336, 0.0], [0.0, 0.0, 36.193]], "sites_fractional": [["Ga", 0.0298, 0.0581, 0.3928], ["Ga", 0.2554, 0.2516, 0.3883], ["Ga", 0.0282, 0.507, 0.3923], ["Ga", 0.1779, 0.757, 0.3953], ["Ga", 0.5291, 0.0215, 0.3913], ["Ga", 0.7438, 0.2472, 0.3865], ["Ga", 0.4871, 0.512, 0.3852], ["Ga", 0.7829, 0.766, 0.3948], ["As", 0.1354, 0.38, 0.3501], ["As", 0.3864, 0.1266, 0.3525], ["As", 0.1151, 0.8977, 0.351], ["As", 0.3641, 0.6522, 0.3555], ["As", 0.6199, 0.382, 0.3516], ["As", 0.8799, 0.1334, 0.3506], ["As", 0.6364, 0.8735, 0.3557], ["As", 0.876, 0.6158, 0.3552], ["Ga", 0.0058, 0.2566, 0.3123], ["Ga", 0.2566, 0.0023, 0.3131], ["Ga", 0.9965, 0.7499, 0.3144], ["Ga", 0.2579, 0.5107, 0.3134], ["Ga", 0.5013, 0.2527, 0.3119], ["Ga", 0.7537, 0.0005, 0.3136], ["Ga", 0.503, 0.753, 0.3144], ["Ga", 0.7524, 0.5024, 0.3132], ["As", 0.125, 0.125, 0.2741], ["As", 0.375, 0.375, 0.2741], ["As", 0.125, 0.625, 0.2741], ["As", 0.375, 0.875, 0.2741], ["As", 0.625, 0.125, 0.2741], ["As", 0.875, 0.375, 0.2741], ["As", 0.625, 0.625, 0.2741], ["As", 0.875, 0.875, 0.2741], ["Ga", 0.0, 0.0, 0.2349], ["Ga", 0.25, 0.25, 0.2349], ["Ga", 0.0, 0.5, 0.2349], ["Ga", 0.25, 0.75, 0.2349], ["Ga", 0.5, 0.0, 0.2349], ["Ga", 0.75, 0.25, 0.2349], ["Ga", 0.5, 0.5, 0.2349], ["Ga", 0.75, 0.75, 0.2349], ["As", 0.125, 0.375, 0.1958], ["As", 0.375, 0.125, 0.1958], ["As", 0.125, 0.875, 0.1958], ["As", 0.375, 0.625, 0.1958], ["As", 0.625, 0.375, 0.1958], ["As", 0.875, 0.125, 0.1958], ["As", 0.625, 0.875, 0.1958], ["As", 0.875, 0.625, 0.1958], ["Ga", 0.0, 0.25, 0.1566], ["Ga", 0.25, 0.0, 0.1566], ["Ga", 0.0, 0.75, 0.1566], ["Ga", 0.25, 0.5, 0.1566], ["Ga", 0.5, 0.25, 0.1566], ["Ga", 0.75, 0.0, 0.1566], ["Ga", 0.5, 0.75, 0.1566], ["Ga", 0.75, 0.5, 0.1566], ["As", 0.125, 0.125, 0.1175], ["As", 0.375, 0.375, 0.1175], ["As", 0.125, 0.625, 0.1175], ["As", 0.375, 0.875, 0.1175], ["As", 0.625, 0.125, 0.1175], ["As", 0.875, 0.375, 0.1175], ["As", 0.625, 0.625, 0.1175], ["As", 0.875, 0.875, 0.1175], ["Ga", 0.001, 0.9999, 0.0729], ["Ga", 0.248, 0.2446, 0.076], ["Ga", 0.0026, 0.4968, 0.0806], ["Ga", 0.2426, 0.7556, 0.077], ["Ga", 0.4927, 0.0113, 0.078], ["Ga", 0.748, 0.2476, 0.0754], ["Ga", 0.5004, 0.5015, 0.0801], ["Ga", 0.7519, 0.7514, 0.0793], ["As", 0.1078, 0.3645, 0.0401], ["As", 0.3755, 0.1293, 0.0319], ["As", 0.1276, 0.8687, 0.0291], ["As", 0.3674, 0.6182, 0.0413], ["As", 0.6198, 0.3854, 0.0389], ["As", 0.8724, 0.1274, 0.0305], ["As", 0.6275, 0.8864, 0.0423], ["As", 0.8851, 0.6264, 0.0435], ["Ga", 0.9676, 0.2879, 0.9904], ["Ga", 0.2884, 0.9683, 0.9904], ["Ga", 0.0194, 0.6982, 0.9954], ["Ga", 0.2318, 0.4894, 0.0044], ["Ga", 0.4637, 0.3104, 0.9981], ["Ga", 0.7362, 0.9996, 0.994], ["Ga", 0.4774, 0.774, 0.0142], ["Ga", 0.7656, 0.503, 0.0048], ["O", 0.6337, 0.4421, 0.8306], ["O", 0.3608, 0.3493, 0.5696], ["O", 0.8856, 0.5832, 0.6928], ["O", 0.834, 0.0486, 0.6418], ["Ba", 0.5685, 0.913, 0.9118], ["O", 0.4721, 0.4984, 0.4345], ["Ba", 0.1448, 0.2515, 0.4763], ["O", 0.8603, 0.4069, 0.9766], ["O", 0.8952, 0.5952, 0.86], ["O", 0.1322, 0.5911, 0.9769], ["O", 0.8505, 0.636, 0.7652], ["O", 0.8115, 0.1637, 0.5779], ["Ba", 0.1502, 0.6167, 0.734], ["Ba", 0.8867, 0.0789, 0.5128], ["O", 0.5049, 0.1337, 0.907], ["Si", 0.4292, 0.3764, 0.4534], ["O", 0.1823, 0.3882, 0.7695], ["Ba", 0.9549, 0.8506, 0.7649], ["O", 0.4022, 0.8503, 0.977], ["O", 0.1412, 0.6099, 0.4089], ["O", 0.134, 0.8478, 0.9077], ["O", 0.6699, 0.0892, 0.9565], ["O", 0.1886, 0.0612, 0.8763], ["Si", 0.9954, 0.8695, 0.4415], ["Ba", 0.5521, 0.2326, 0.844], ["O", 0.4026, 0.6509, 0.6189], ["O", 0.3696, 0.5899, 0.7145], ["Ba", 0.0753, 0.517, 0.8256], ["O", 0.919, 0.6999, 0.9532], ["O", 0.7907, 0.4839, 0.4721], ["Ba", 0.7503, 0.8243, 0.5757], ["Si", 0.8164, 0.5469, 0.5117], ["O", 0.1138, 0.8052, 0.6959], ["O", 0.6284, 0.0024, 0.6702], ["Si", 0.3363, 0.4417, 0.5368], ["Ba", 0.9317, 0.8044, 0.88], ["O", 0.5749, 0.3854, 0.6857], ["O", 0.0885, 0.5099, 0.6268], ["O", 0.7303, 0.1201, 0.8105], ["O", 0.7638, 0.822, 0.6476], ["O", 0.9867, 0.0124, 0.4414], ["O", 0.5176, 0.7672, 0.566], ["O", 0.1108, 0.1742, 0.5367], ["O", 0.1431, 0.1583, 0.4086], ["O", 0.2753, 0.9659, 0.6778], ["Ba", 0.9128, 0.1484, 0.8959], ["Si", 0.7788, 0.7908, 0.4815], ["O", 0.7605, 0.6791, 0.5097], ["O", 0.926, 0.8112, 0.477], ["Ba", 0.0239, 0.0953, 0.6947], ["O", 0.2564, 0.0182, 0.9436], ["O", 0.0383, 0.2626, 0.9463], ["O", 0.7444, 0.3976, 0.6121], ["O", 0.7024, 0.2564, 0.903], ["Ba", 0.647, 0.6065, 0.6706], ["Si", 0.6597, 0.338, 0.7188], ["Ba", 0.7025, 0.6557, 0.8188], ["O", 0.3105, 0.5653, 0.8297], ["O", 0.4773, 0.6891, 0.7719], ["O", 0.7018, 0.6216, 0.9742], ["O", 0.1537, 0.9795, 0.7426], ["Ba", 0.3068, 0.7874, 0.8162], ["Si", 0.7622, 0.9488, 0.668], ["O", 0.3168, 0.8101, 0.7343], ["O", 0.4087, 0.3916, 0.4981], ["Si", 0.7251, 0.5118, 0.5872], ["Ba", 0.9904, 0.7122, 0.6404], ["Ba", 0.0091, 0.3706, 0.5622], ["Ba", 0.2712, 0.2471, 0.9201], ["Ba", 0.6513, 0.0425, 0.745], ["O", 0.9319, 0.8264, 0.4037], ["O", 0.206, 0.4949, 0.8914], ["O", 0.1329, 0.8249, 0.4419], ["Ba", 0.1203, 0.6186, 0.483], ["O", 0.0144, 0.2231, 0.7534], ["O", 0.6539, 0.1294, 0.4102], ["O", 0.9381, 0.9677, 0.5809], ["O", 0.5301, 0.2768, 0.4489], ["O", 0.5925, 0.2828, 0.7543], ["Ba", 0.8184, 0.3292, 0.8027], ["O", 0.5485, 0.3009, 0.9549], ["O", 0.3139, 0.3296, 0.4307], ["O", 0.9994, 0.4473, 0.4393], ["O", 0.8179, 0.3135, 0.424], ["O", 0.5234, 0.765, 0.7015], ["O", 0.0131, 0.1714, 0.6187], ["Ba", 0.6383, 0.4901, 0.9056], ["Ba", 0.2928, 0.4758, 0.65], ["Ba", 0.5832, 0.2604, 0.5444], ["O", 0.7543, 0.2448, 0.7014], ["O", 0.9324, 0.9995, 0.8254], ["O", 0.953, 0.5527, 0.521], ["Ba", 0.6452, 0.2114, 0.64], ["O", 0.3495, 0.8836, 0.887], ["O", 0.8298, 0.9549, 0.7074], ["Si", 0.3321, 0.4916, 0.8681], ["O", 0.4882, 0.0373, 0.4416], ["Si", 0.9058, 0.0879, 0.603], ["O", 0.1208, 0.3447, 0.6989], ["O", 0.4316, 0.5607, 0.8926], ["Ba", 0.4489, 0.8767, 0.6448], ["O", 0.7267, 0.8992, 0.5039], ["O", 0.1169, 0.7183, 0.7927], ["O", 0.7447, 0.472, 0.5433], ["O", 0.7474, 0.9697, 0.8684], ["O", 0.8089, 0.6192, 0.5988], ["O", 0.7232, 0.7222, 0.9107], ["O", 0.9694, 0.4471, 0.7464], ["Si", 0.0805, 0.3429, 0.7419], ["Si", 0.5841, 0.144, 0.451], ["Si", 0.7864, 0.9957, 0.8259], ["O", 0.7221, 0.7624, 0.4415], ["Ba", 0.2448, 0.142, 0.5848], ["O", 0.9843, 0.2918, 0.8488], ["Ba", 0.9387, 0.3814, 0.6574], ["O", 0.647, 0.1289, 0.4896], ["O", 0.2023, 0.4521, 0.5227], ["O", 0.9237, 0.2978, 0.49], ["Ba", 0.9893, 0.4798, 0.9183], ["Si", 0.6091, 0.1943, 0.9313], ["O", 0.5854, 0.5512, 0.5894], ["O", 0.3644, 0.3546, 0.8581], ["Si", 0.2311, 0.9523, 0.9025], ["O", 0.7441, 0.8921, 0.7971], ["Ba", 0.2878, 0.6884, 0.9309], ["Ba", 0.498, 0.9355, 0.5155], ["Si", 0.4287, 0.7122, 0.7304], ["Si", 0.2165, 0.8953, 0.7121], ["Si", 0.8598, 0.537, 0.7344], ["Ba", 0.1166, 0.1472, 0.8138], ["O", 0.337, 0.3954, 0.9788], ["O", 0.3937, 0.5722, 0.5469], ["O", 0.7362, 0.4591, 0.7334], ["O", 0.467, 0.0815, 0.5639], ["Ba", 0.4335, 0.4545, 0.7795], ["Si", 0.7742, 0.727, 0.9524], ["Si", 0.4715, 0.64, 0.5801], ["Si", 0.8812, 0.3818, 0.4569], ["O", 0.7591, 0.8638, 0.966]]}, "structure_after_r2scan": {"lattice_angstrom": [[11.336, 0.0, 0.0], [0.0, 11.336, 0.0], [0.0, 0.0, 36.193]], "sites_fractional": [["Ga", 0.0225, 0.051, 0.3933], ["Ga", 0.2491, 0.2455, 0.3882], ["Ga", 0.0244, 0.5, 0.3919], ["Ga", 0.1705, 0.7516, 0.3961], ["Ga", 0.5211, 0.017, 0.3913], ["Ga", 0.7382, 0.2417, 0.3869], ["Ga", 0.4838, 0.5096, 0.3862], ["Ga", 0.7753, 0.7605, 0.3945], ["As", 0.1328, 0.376, 0.3498], ["As", 0.3827, 0.1243, 0.3522], ["As", 0.1119, 0.8939, 0.3516], ["As", 0.3612, 0.6497, 0.3561], ["As", 0.6178, 0.3806, 0.3525], ["As", 0.8757, 0.1304, 0.3508], ["As", 0.6322, 0.8719, 0.3557], ["As", 0.8736, 0.6124, 0.3555], ["Ga", 0.0026, 0.2533, 0.3122], ["Ga", 0.2536, 0.9998, 0.3132], ["Ga", 0.9946, 0.7477, 0.3147], ["Ga", 0.2561, 0.508, 0.3135], ["Ga", 0.4998, 0.251, 0.3121], ["Ga", 0.7511, 0.9985, 0.3136], ["Ga", 0.5008, 0.7512, 0.3145], ["Ga", 0.7504, 0.5002, 0.3131], ["As", 0.125, 0.125, 0.2741], ["As", 0.375, 0.375, 0.2741], ["As", 0.125, 0.625, 0.2741], ["As", 0.375, 0.875, 0.2741], ["As", 0.625, 0.125, 0.2741], ["As", 0.875, 0.375, 0.2741], ["As", 0.625, 0.625, 0.2741], ["As", 0.875, 0.875, 0.2741], ["Ga", 0.0, 0.0, 0.2349], ["Ga", 0.25, 0.25, 0.2349], ["Ga", 0.0, 0.5, 0.2349], ["Ga", 0.25, 0.75, 0.2349], ["Ga", 0.5, 0.0, 0.2349], ["Ga", 0.75, 0.25, 0.2349], ["Ga", 0.5, 0.5, 0.2349], ["Ga", 0.75, 0.75, 0.2349], ["As", 0.125, 0.375, 0.1958], ["As", 0.375, 0.125, 0.1958], ["As", 0.125, 0.875, 0.1958], ["As", 0.375, 0.625, 0.1958], ["As", 0.625, 0.375, 0.1958], ["As", 0.875, 0.125, 0.1958], ["As", 0.625, 0.875, 0.1958], ["As", 0.875, 0.625, 0.1958], ["Ga", 0.0, 0.25, 0.1566], ["Ga", 0.25, 0.0, 0.1566], ["Ga", 0.0, 0.75, 0.1566], ["Ga", 0.25, 0.5, 0.1566], ["Ga", 0.5, 0.25, 0.1566], ["Ga", 0.75, 0.0, 0.1566], ["Ga", 0.5, 0.75, 0.1566], ["Ga", 0.75, 0.5, 0.1566], ["As", 0.125, 0.125, 0.1175], ["As", 0.375, 0.375, 0.1175], ["As", 0.125, 0.625, 0.1175], ["As", 0.375, 0.875, 0.1175], ["As", 0.625, 0.125, 0.1175], ["As", 0.875, 0.375, 0.1175], ["As", 0.625, 0.625, 0.1175], ["As", 0.875, 0.875, 0.1175], ["Ga", 0.0019, 0.9987, 0.0739], ["Ga", 0.2498, 0.2417, 0.0753], ["Ga", 0.0049, 0.494, 0.0806], ["Ga", 0.2445, 0.7546, 0.0775], ["Ga", 0.4918, 0.011, 0.0775], ["Ga", 0.7488, 0.2463, 0.0758], ["Ga", 0.5039, 0.4979, 0.0808], ["Ga", 0.7544, 0.7488, 0.0794], ["As", 0.1085, 0.3601, 0.0401], ["As", 0.3746, 0.125, 0.0305], ["As", 0.129, 0.8686, 0.0311], ["As", 0.3709, 0.6152, 0.0437], ["As", 0.6206, 0.3809, 0.0397], ["As", 0.8704, 0.12, 0.0329], ["As", 0.6273, 0.8822, 0.0438], ["As", 0.8871, 0.624, 0.0442], ["Ga", 0.9653, 0.2714, 0.9921], ["Ga", 0.2875, 0.9547, 0.9896], ["Ga", 0.0263, 0.7014, 0.9976], ["Ga", 0.2378, 0.4888, 0.0071], ["Ga", 0.4638, 0.308, 0.9982], ["Ga", 0.7347, 0.9925, 0.9962], ["Ga", 0.4811, 0.7672, 0.0152], ["Ga", 0.7666, 0.4979, 0.006], ["O", 0.6586, 0.4102, 0.83], ["O", 0.345, 0.3415, 0.5694], ["O", 0.8403, 0.5393, 0.6859], ["O", 0.8077, 0.0181, 0.6399], ["Ba", 0.5718, 0.9024, 0.9129], ["O", 0.4657, 0.4901, 0.4351], ["Ba", 0.1384, 0.2296, 0.4761], ["O", 0.8621, 0.3951, 0.9809], ["O", 0.8988, 0.5413, 0.8756], ["O", 0.1458, 0.5987, 0.9807], ["O", 0.8501, 0.5899, 0.7598], ["O", 0.8025, 0.1574, 0.5808], ["Ba", 0.1126, 0.5797, 0.748], ["Ba", 0.871, 0.0655, 0.5126], ["O", 0.5004, 0.1255, 0.9108], ["Si", 0.4199, 0.3693, 0.4539], ["O", 0.1516, 0.3476, 0.7627], ["Ba", 0.9264, 0.8172, 0.7646], ["O", 0.4031, 0.8396, 0.9783], ["O", 0.1349, 0.6039, 0.4092], ["O", 0.1434, 0.8096, 0.9038], ["O", 0.6662, 0.082, 0.96], ["O", 0.1847, 0.0312, 0.8748], ["Si", 0.9848, 0.8635, 0.442], ["Ba", 0.559, 0.2133, 0.8457], ["O", 0.4024, 0.6138, 0.6192], ["O", 0.3198, 0.5488, 0.7145], ["Ba", 0.051, 0.4572, 0.8332], ["O", 0.9263, 0.6981, 0.9563], ["O", 0.7897, 0.4729, 0.4694], ["Ba", 0.7289, 0.7917, 0.5748], ["Si", 0.8105, 0.5331, 0.5094], ["O", 0.0823, 0.7546, 0.7034], ["O", 0.6033, 0.9698, 0.6695], ["Si", 0.3171, 0.431, 0.5361], ["Ba", 0.9376, 0.7639, 0.8731], ["O", 0.536, 0.3548, 0.6872], ["O", 0.0638, 0.474, 0.6267], ["O", 0.7127, 0.0811, 0.8058], ["O", 0.7378, 0.79, 0.646], ["O", 0.9804, 0.0069, 0.4424], ["O", 0.4708, 0.7696, 0.5683], ["O", 0.0994, 0.1536, 0.5367], ["O", 0.1401, 0.1474, 0.408], ["O", 0.2402, 0.9121, 0.6801], ["Ba", 0.9089, 0.1284, 0.895], ["Si", 0.7657, 0.779, 0.4812], ["O", 0.7491, 0.663, 0.5081], ["O", 0.9119, 0.8064, 0.4773], ["Ba", 0.0147, 0.0462, 0.6902], ["O", 0.2457, 0.9922, 0.9425], ["O", 0.0359, 0.2452, 0.9483], ["O", 0.6741, 0.3806, 0.6071], ["O", 0.704, 0.2398, 0.905], ["Ba", 0.6135, 0.5657, 0.6643], ["Si", 0.6276, 0.3062, 0.718], ["Ba", 0.6555, 0.6115, 0.8014], ["O", 0.2786, 0.5153, 0.8223], ["O", 0.4526, 0.6311, 0.7689], ["O", 0.7078, 0.6171, 0.9755], ["O", 0.1317, 0.9367, 0.7463], ["Ba", 0.2831, 0.7422, 0.8218], ["Si", 0.7376, 0.917, 0.6662], ["O", 0.289, 0.766, 0.7394], ["O", 0.3947, 0.3875, 0.4982], ["Si", 0.7023, 0.4935, 0.5822], ["Ba", 0.9638, 0.6731, 0.6429], ["Ba", 0.9966, 0.3576, 0.5599], ["Ba", 0.2723, 0.2212, 0.9174], ["Ba", 0.6287, 0.0141, 0.7433], ["O", 0.9222, 0.8235, 0.404], ["O", 0.2155, 0.4675, 0.8915], ["O", 0.1212, 0.8162, 0.443], ["Ba", 0.1134, 0.6068, 0.4827], ["O", 0.9907, 0.1765, 0.7493], ["O", 0.642, 0.1263, 0.4099], ["O", 0.9049, 0.9447, 0.5773], ["O", 0.5218, 0.2693, 0.4532], ["O", 0.5663, 0.2475, 0.7541], ["Ba", 0.8122, 0.2792, 0.7937], ["O", 0.554, 0.2973, 0.9568], ["O", 0.3066, 0.3203, 0.4312], ["O", 0.9966, 0.4318, 0.4378], ["O", 0.8142, 0.2865, 0.4271], ["O", 0.4844, 0.7162, 0.6995], ["O", 0.0014, 0.1274, 0.6199], ["Ba", 0.683, 0.4798, 0.8976], ["Ba", 0.2676, 0.4466, 0.6497], ["Ba", 0.5667, 0.2591, 0.5424], ["O", 0.7221, 0.2164, 0.6995], ["O", 0.9146, 0.9628, 0.823], ["O", 0.9451, 0.5454, 0.5207], ["Ba", 0.6191, 0.1774, 0.6367], ["O", 0.3563, 0.8649, 0.8873], ["O", 0.806, 0.9209, 0.7056], ["Si", 0.3291, 0.4642, 0.8621], ["O", 0.4782, 0.0314, 0.4418], ["Si", 0.8859, 0.0613, 0.6023], ["O", 0.0981, 0.2788, 0.692], ["O", 0.4315, 0.5529, 0.8778], ["Ba", 0.4231, 0.8437, 0.6452], ["O", 0.7094, 0.8818, 0.5054], ["O", 0.075, 0.6957, 0.8068], ["O", 0.7418, 0.4495, 0.5401], ["O", 0.7363, 0.9653, 0.8695], ["O", 0.7986, 0.5809, 0.5991], ["O", 0.7334, 0.7202, 0.9123], ["O", 0.9433, 0.3972, 0.7331], ["Si", 0.0552, 0.2939, 0.7344], ["Si", 0.5757, 0.1364, 0.4513], ["Si", 0.769, 0.9633, 0.8259], ["O", 0.7112, 0.7537, 0.4408], ["Ba", 0.2343, 0.13, 0.5846], ["O", 0.9759, 0.2449, 0.8419], ["Ba", 0.9134, 0.3372, 0.6526], ["O", 0.6397, 0.1155, 0.4896], ["O", 0.1833, 0.4323, 0.5219], ["O", 0.9229, 0.2905, 0.4911], ["Ba", 0.0141, 0.476, 0.9306], ["Si", 0.6077, 0.1863, 0.9338], ["O", 0.5804, 0.5684, 0.5747], ["O", 0.3663, 0.3267, 0.8555], ["Si", 0.2308, 0.9241, 0.9009], ["O", 0.7213, 0.8483, 0.8023], ["Ba", 0.3124, 0.6621, 0.9286], ["Ba", 0.4868, 0.9339, 0.516], ["Si", 0.3933, 0.6643, 0.7294], ["Si", 0.1879, 0.8463, 0.7163], ["Si", 0.8342, 0.4938, 0.7279], ["Ba", 0.1011, 0.0915, 0.8086], ["O", 0.3394, 0.397, 0.9798], ["O", 0.3633, 0.5664, 0.5459], ["O", 0.705, 0.4269, 0.7339], ["O", 0.4565, 0.0799, 0.5655], ["Ba", 0.3851, 0.3973, 0.7702], ["Si", 0.7813, 0.7231, 0.954], ["Si", 0.4488, 0.6316, 0.5773], ["Si", 0.8802, 0.3676, 0.4564], ["O", 0.7621, 0.8572, 0.9696]]}, "definitions": "The barrier for holes is the channel's valence edge less the insulator's, and that for electrons is the insulator's conduction edge less the channel's. By our own rule, the glass's valence edge passes over one filled level for every 20 anions, which in oxides usually puts it 0.2 to 0.7 eV under the highest, and with nitrogen can put it further. Its conduction edge passes over up to as many empty levels that are spread over fewer than ten atoms.", "run_times": ["r²SCAN and HSE06 on the channel's crystal in our DFT code (8 atoms): 46 s on 16 vCPUs (Intel Xeon).", "melt, quench and vibrations of the glass with PET-MAD, 6 runs (101 atoms): 2,441 to 2,555 s each on 4 vCPUs (AMD EPYC).", "r²SCAN relaxation of the glass in our DFT code, 6 runs (101 atoms): 226 to 687 s each on 16 vCPUs (AMD EPYC, Intel Xeon).", "levels of the glass in our DFT code, once with HSE06 and twice with dielectric-dependent PBE0, 6 runs (101 atoms): 217 to 261 s each on 16 vCPUs (AMD EPYC).", "melt and quench of the insulator on the channel with PET-MAD, 10 runs (227 atoms): 557 to 1,457 s each on 16 vCPUs (AMD EPYC, Intel Xeon).", "r²SCAN relaxation of the stack in our DFT code, 10 runs (227 atoms): 306 to 691 s each on 16 vCPUs (Intel Xeon)."]}